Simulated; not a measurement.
{"formula": "WRu2Pt4", "space_group": "C2/m", "property": "relaxed structure and formation energy", "method": {"name": "r²SCAN", "program": "our DFT code", "known_error": "On alloys and other crystals with few anions or none in our tests, it missed measured formation enthalpies by 0.05 eV per atom and volumes by 1.5% on average. Its competing phases and elements may have used any of our builds. Put on one zero, their energies agreed within 0.13 meV per atom in nine of ten, but about one magnetic run in fifty ended in another state."}, "notes": ["A learned potential took the relaxation's first steps, and DFT finished it. No distortion of lower symmetry was looked for, except any that an order of spins or orbitals brings, so the crystal may be unstable against one.", "The values with spin–orbit coupling rest on a further run, with no atom moved. All the others leave it out. In our tests on six compounds, our DFT code and VASP differed by 0.01 eV per atom on average in the coupling's effect on the formation energy.", "The hull is built from a list of measured and predicted phases of these elements, in the same method. Most of those were relaxed by a learned potential and then loosely by DFT, which in a few left the potential's cell as it was.", "In our tests the cohesive energies of 22 transition metals missed by 0.4 eV per atom on average, and a compound carries its elements' errors in proportion.", "The states at the Fermi level are averaged over about 0.1 eV.", "A label such as Pt1 counts that element's sites, in the structure's order.", "The formation energy is relative to bcc W, hcp Ru and fcc Pt.", "Our list of phases has no other structure of this formula, so none was compared."], "structure": {"cell": {"a": 8.635, "b": 3.888, "c": 6.242, "beta": 98.96}, "sites": [["W", "2a", 0, 0, 0], ["Ru", "4i", 0.2882, 0, 0.8693], ["Pt", "4i", 0.1468, 0, 0.4207], ["Pt", "4i", 0.4334, 0, 0.2762]], "relaxed_in": "r²SCAN", "before_relaxation": {"source": "a calculated one from the Alexandria database", "space_group": "C2/m", "cell": {"a": 8.711, "b": 3.925, "c": 6.277, "beta": 98.94}, "sites": [["W", "2a", 0, 0, 0], ["Ru", "4i", 0.2872, 0, 0.8688], ["Pt", "4i", 0.1464, 0, 0.4211], ["Pt", "4i", 0.4331, 0, 0.2762]]}}, "values": {"formation_energy_eV_per_atom": -0.133, "energy_above_hull_meV_per_atom": 64, "cohesive_energy_eV_per_atom": 6.32, "band_gap_eV": 0.0, "states_at_fermi_level_per_eV_per_atom": 0.96, "unenhanced_sommerfeld_coefficient_mJ_per_K2_per_mol_of_atoms": 2.27, "density_g_per_cm3": 18.71, "volume_Å3_per_atom": 14.79, "magnetic_order": "none", "formation_energy_with_spin_orbit_eV_per_atom": -0.122, "band_gap_with_spin_orbit_eV": 0.0, "states_at_fermi_level_with_spin_orbit_per_eV_per_atom": 0.96, "dimensions_of_bonding": 3, "is_polar": false, "nearest_neighbours_Å": {"Ru–Pt": 2.65, "W–Ru": 2.71, "Pt–Pt": 2.72}, "neighbours": {"W": "6 Ru (4 at 2.71 and 2 at 2.74 Å) and 6 Pt (4 at 2.72 and 2 at 2.73 Å) [cuboctahedron]", "Ru": "7 Pt at 2.65 to 2.87 Å, 2 Ru at 2.69 Å and 3 W (2 at 2.71 and 1 at 2.74 Å) [cuboctahedron]", "Pt1": "8 Pt at 2.72 to 2.87 Å, 1 W at 2.73 Å and 3 Ru (2 at 2.77 and 1 at 2.87 Å) [cuboctahedron]", "Pt2": "4 Ru (1 at 2.65, 1 at 2.70 and 2 at 2.78 Å), 2 W at 2.72 Å and 6 Pt at 2.73 to 2.87 Å [cuboctahedron]"}, "shortest_distances_of_other_pairs_Å": {"W–W": 3.89}, "lowest_mixture_of_other_formulas": [{"formula": "WPt4", "space_group": "I4/m", "share_of_atoms": 0.714, "formation_energy_eV_per_atom": -0.276, "structure_is_by_analogy": true}, {"formula": "Ru", "share_of_atoms": 0.286}], "energy_above_that_mixture_meV_per_atom": 64}, "notes_on_the_results": {"notes": ["No lower state came from starting with parallel or opposed spins."]}, "run_times": {"relaxation_and_ground_state": ["The learned potential PET-MAD, first guess at the structure, which DFT may not use (7 atoms): 13 s on 4 vCPUs (AMD EPYC).", "Our DFT code, r²SCAN single point, 16 runs (7 atoms): from 5 s (320 k-points, light settings) to 37 s (320 k-points, spin-polarised, light settings) on 4 vCPUs, summing to 5.0 min.", "Our DFT code, r²SCAN single point, 5 runs (14 atoms, spin-polarised, light settings): from 9 s (160 k-points) to 32 s (180 k-points) on 16 vCPUs, summing to 1.8 min.", "Our DFT code, r²SCAN relaxation (7 atoms, 400 k-points, 6 steps): 19 s on 16 vCPUs (Intel Xeon).", "Our DFT code, r²SCAN single point with band energies (7 atoms, 480 k-points, bands at 593 k-points): 10 s on 16 vCPUs (AMD EPYC).", "Our DFT code, r²SCAN single point with density of states (7 atoms, 240 k-points, 1,920-point k-mesh for the density of states): 7 s on 16 vCPUs (AMD EPYC).", "Our DFT code, r²SCAN+SOC single point with density of states (7 atoms, 240 k-points, 1,920-point k-mesh for the density of states): 33 s on 16 vCPUs (AMD EPYC).", "Together these used 68 vCPU-minutes."]}}